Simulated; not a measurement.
{"formula": "La4Bi2SbP", "space_group": "P2/m", "property": "plasma frequency and Fermi velocity", "method": {"name": "r²SCAN+rVV10", "program": "The DFT code and BoltzTraP2 26.3.1", "known_error": "In our tests on 28 metals, its plasma frequencies missed the measured ones by 13% in the median and were mostly too high, most of all in the magnets Fe and FeSn, at 1.7 and 2.6 times the measured."}, "notes": ["BoltzTraP2 interpolated the bands from 12030 irreducible k-points. The sums over the Fermi surface are at 300 K, without spin–orbit coupling. The plasma frequency is Drude's, unscreened. All electrons are taken to have one mean free path λ, which isn't calculated. Correlations that make electrons heavier are left out."], "caution": "Some of these results are doubtful; see the notes after them.", "structure": {"cell": {"a": 7.909, "b": 4.552, "c": 7.927, "beta": 109.32}, "sites": [["La", "2m", 0.2561, 0, 0.7385], ["La", "2n", 0.2651, 0.5, 0.2677], ["Bi", "1a", 0, 0, 0], ["Bi", "1e", 0.5, 0.5, 0], ["Sb", "1f", 0, 0.5, 0.5], ["P", "1g", 0.5, 0, 0.5]], "relaxed_in": "r²SCAN+rVV10", "starting_structure": "a calculated one from the Alexandria database"}, "values": {"plasma_frequency_eV": 1.05, "rms_fermi_velocity_1e5_m_per_s": 3.94, "resistivity_times_mean_free_path_1e-16_ohm_m2": 186, "lowest_plasma_frequency_eV": 0.98, "highest_plasma_frequency_eV": 1.14, "resistivity_times_mean_free_path_along_best_axis_1e-16_ohm_m2": 165, "resistivity_times_mean_free_path_along_worst_axis_1e-16_ohm_m2": 203}, "ground_state": {"method": "r²SCAN+rVV10", "program": "dft", "energy_above_hull_meV_per_atom": 41, "magnetic_order": "none"}, "notes_on_the_results": {"notes": ["The plasma frequency is 1.14 eV at 6° from [10−1], 1.03 along b and 0.98 at 6° from [101], with a root mean square of 1.05. On their own k-mesh, these sums have 0.092 states per eV and atom at the Fermi level.", "The resistivity times λ is 165 × 10⁻¹⁶ Ω m² at 7° from [10−1], 194 along b and 203 at 7° from [101], with a harmonic mean of 186.", "In this method it has few carriers, whose number rests on a slight overlap of the bands, so these figures are only rough.", "The remaining notes are on the crystal's structure and ground state.", "Spin–orbit coupling takes the ground state's density of states at the Fermi level from 0.09 to 0.14 per eV per atom."]}, "run_times": {"this_property": ["r²SCAN+rVV10 single point with band energies, 16 runs (8 atoms, 168 k-points): from 12 s (bands at 78 k-points) to 70 s (bands at 2,406 k-points) on 16 vCPUs (AMD EPYC), summing to 10 min.", "BoltzTraP2, band interpolation and Boltzmann transport, 4 runs (8 atoms, 6 bands): from 3 s (78 irreducible k-points) to 12 s (1,584 irreducible k-points) on 4 vCPUs (AMD EPYC), summing to 22 s.", "BoltzTraP2, band interpolation and Boltzmann transport, 2 runs (8 atoms, 6 bands): 41 s (4,222 irreducible k-points) and 8.6 min (12,030 irreducible k-points) on 32 vCPUs (AMD EPYC).", "Together these used 7.7 vCPU-hours."]}}